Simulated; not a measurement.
{"step": "Co(Me-amd)2* → Co(Me-amd)* + Me-amd*", "covered_by": "I*, 6 in the cell, or 3.8 a nm²", "abbreviations": {"Me-amd": "N,N'-dimethylacetamidinate, C4H9N2"}, "face": "CoSi(100)", "about": "Part of a network of reactions for the thermal atomic layer deposition of CoSi on itself. The slab was cut from the crystal at rev-vdW-DF2's lattice (a = 4.419 Å), and is 7.5 Å thick, with its lowest 50% of atoms held and Co and Si outermost. In rev-vdW-DF2 it had the lowest surface energy, by only 1 to 3%, of 29 endings of 6 low-index faces that aren't polar, each in its smallest cell, at chemical potentials midway between those of the film's equilibria with its two neighbouring solids. In rev-vdW-DF2's tests of this slab with Cl, CO and an adatom, a finer k-mesh than the energies' moved an energy of adsorption by up to 0.008 eV (0.5%), a wider cell (where the site was the same) by 0.005 eV (0.3%), and more held layers by 0.01 eV (0.7%), where the percentages are of those energies' mean size. The clean slab has no moment in rev-vdW-DF2, but r²SCAN+rVV10 has a magnetic state that is 20 meV an atom lower, which isn't used.", "method": "Plane-wave PAW DFT in our DFT code. rev-vdW-DF2 made the structures and vibrations, from starts that learned potentials proposed, and r²SCAN+rVV10, optB88-vdW and RPBE are single points on those structures. optB88-vdW is close kin to rev-vdW-DF2, so their agreement shows little. RPBE has no dispersion, so it binds large fragments too weakly, to the slab and to each other. A star marks what is adsorbed. Energies are electronic, with no zero-point energy unless they say so. PET-MAD ran with D3 dispersion. The slab is Co64Si64, with its lowest 64 atoms held, in a cell of 1.56 nm² by 25 Å, with a dipole correction. Its k-mesh is 2×2 shifted for structures and 2×2 shifted for energies, which are extrapolated from a Gaussian smearing of 0.2 eV. Each energy had a search for lower electronic states. rev-vdW-DF2's also tested for a magnet, and the other methods have spin only where it found one. In a bond or a structure the slab's atoms are marked (s) and the layer's (l), and z is from the slab's highest atom under the layer alone. Atoms count as bonded within 1.22 times the sum of their covalent radii plus 0.1 Å, and hollows of different stacking aren't told apart. Wavenumbers are with the slab held still, so by the reduced mass the stretch of a bond to one of its atoms is too low, by up to about half where that atom is much the lighter. The layer is held still too, so the stretch of a heavy atom's bond to one of its light atoms can be several times too low. The layer's copies are spectators, and whatever the equation names is added to them. Every structure has that same count, which stay whole on the slab but are arranged anew, and its energy is taken against the layer alone, as its own search arranged it, which needn't be the lowest way. What is added can squeeze the spectators into the rest of a small cell, which can cost more than on a wide face at this coverage. Only a metal atom that is added, bare or in a complex, may bond to spectators, and not if one of its ligands is their like. Any other bond to one counts as another species, and so as another step. Whether such a layer would form, or last at a process's temperature, isn't tested here. Each reactant and product is at its lowest found, in a cell of its own with the whole layer. But Co(Me-amd)2* was sought by landing the free molecule, so a lower form may lie behind a barrier. A path may pass through such a form, and the values still count from the given one.", "the_layer_alone_in_rev-vdW-DF2": {"copies_by_their_bonds": {"I to 1 Co and 1 Si": 6}}, "search": "The learned potential PET-MAD began 32 scans, tried tops in 96 further arrangements of the spectators, and refined the lowest. A further search put DFT's top on the clean face among the spectators. Another search began from a low pose of Co(Me-amd)2* that DFT had relaxed, and DFT also tried pulling that apart. DFT tried only the lowest few paths, and a lower one may exist. Moves between sites, of the spectators too, are taken to be faster than the step.", "known_errors": ["Against 15 barriers of small molecules on Ru, Rh, Ir and NiAl, derived from measurements (three are those of functionals that match molecular beams, one of them RPBE), the mean absolute error was 0.41 eV (46% of the mean size) in rev-vdW-DF2, 0.50 (55%) in r²SCAN+rVV10, 0.35 (39%) in optB88-vdW and 0.16 (18%) in RPBE. On average rev-vdW-DF2 put the 7 from the gas 0.56 eV (77%) too low, the 5 splittings on the surface 0.29 eV (31%) too low and the 3 recombinations 0.28 eV (22%) too high. In rev-vdW-DF2, 29 differences between them of over 0.2 eV (0.87 on average) were 58% off, and 86% had the right sign. So rev-vdW-DF2 missed our pass mark (0.2 eV and 25%, with differences under 50% off and 85% right in sign). RPBE met it. Trends between faces are barely tested. No measured case had a halogen, a precursor or a large ligand, or was on Mo or a silicide.", "In all 26 whole reactions that were checked against tabulated enthalpies (of metal halides, carbonyls and RuO₄), all four methods put the way from the gaseous precursor to the film too far uphill, by a mean 1.6 to 1.9 eV a molecule (47% to 57% of the mean size). Their spread doesn't show this error, and how it's shared among the steps is unknown.", "That check is of clean faces. Among spectators only two values were checked, water's binding among O on Ru and CO's barrier to burning among O on Rh (with 0.44 of a layer, against the measured 0.5), and the mean absolute error was 0.18 eV (20% of the mean size) in rev-vdW-DF2, 0.33 (37%) in r²SCAN+rVV10, 0.18 (21%) in optB88-vdW and 0.27 (30%) in RPBE. These are too few for a pass.", "A lower arrangement may exist. A fragment that is no step's reactant has seldom had such a start.", "Of 161 random states and tops on covered faces, a search twice as long from another seed found one lower by over 0.1 eV for 29 (18%), by 1.12 eV at most, and only a higher one for 25. It found one for 1 of the 2 that had none.", "In 14 random cases with no spin in the narrower cells, VASP's r²SCAN+rVV10 gave the saddles' heights over their two ends within 0.008 eV of this program's on average (1.0% of their mean size), and 0.04 eV at worst."], "outcome": "The top is a saddle that was converged on DFT's forces, with a negative curvature along its mode. DFT relaxations from its two sides gave the structures before and after it. Those could stop at 0.05 eV/Å, so either may be a shelf and no true minimum.", "top_above_the_reactants_eV": {"covered": {"rev-vdW-DF2": 1.22, "r²SCAN+rVV10": 1.35, "optB88-vdW": 1.18, "RPBE": 1.26, "range": "0.17 eV, 14% of their mean size (0.17 eV without RPBE)"}}, "top_above_the_free_molecule_eV": {"covered": {"rev-vdW-DF2": -3.56, "optB88-vdW": -3.79, "RPBE": -0.02, "range": "3.77 eV, 153% of their mean size (0.23 eV without RPBE)", "signs": "too near zero to tell"}, "clean": {"rev-vdW-DF2": -3.29, "optB88-vdW": -3.32, "RPBE": -0.67}}, "entrance": "PET-MAD pressed the molecule through the layer onto the slab and lifted it off in several ways, and DFT relaxed only the highest point of the lowest one or two, with the height of its centre held and springs that keep its bonds from stretching far, which can raise it. A point whose layer then moved by over 0.8 Å is passed over, so the easiest way in may be lower. It lay 3.4 Å from the slab, and at -1.18 eV against the free molecule in rev-vdW-DF2. So no clear barrier over the gas was seen, but the potential may hide one further in.", "rates": {"about": "By transition-state theory, at kT/h over the highest in free energy of the top and the two sides, with no tunnelling, diffusion or count of equivalent paths. Where two fragments meet, a constant is per site, and is to be multiplied by both coverages. The adsorbate's atoms vibrate harmonically on a rigid slab, with imaginary modes and those under 50 cm⁻¹ raised to that, which understates the entropy of what is loosely bound. They leave out the layer's own vibrations and the entropy of its arrangements. The products apart have no energy here, so no rise to them is counted.", "°C": [200, 300, 400], "forward": {"rev-vdW-DF2_zero_point_change_to_the_top_eV": 0.01, "rev-vdW-DF2_prefactor_over_the_top_at_300_°C_per_s": "2.6e+12", "log10_rate_constant_per_s": {"rev-vdW-DF2": [-0.6, 1.6, 3.3], "r²SCAN+rVV10": [-2.1, 0.4, 2.2], "optB88-vdW": [-0.3, 1.9, 3.5], "RPBE": [-1.1, 1.3, 2.9], "range": [1.8, 1.5, 1.3], "range_without_RPBE": [1.8, 1.5, 1.3]}}, "from_the_gas": {"about": "Of an ideal gas that is trapped at every collision, and then either leaves or takes this step, on 15 sites a nm². It assumes a free way to where the path begins, which may be a ready hole in the layer, so the real chance may be orders of magnitude lower.", "collisions_per_site_and_s_at_10_Pa": [5300.0, 4800.0, 4500.0], "log10_chance_per_collision_if_the_way_in_is_free": {"rev-vdW-DF2": [0.0, 0.0, 0.0], "optB88-vdW": [0.0, 0.0, 0.0], "RPBE": [-13.9, -13.7, -13.5], "range": [13.9, 13.7, 13.5], "range_without_RPBE": [0.0, 0.0, 0.0]}}}, "in_rev-vdW-DF2": {"apart": {"Co(Me-amd)2*": "Co to 3 Co and 2 Si; N to 1 Co (×2); N to 1 Si"}, "along_the_path": {"before": {"eV_against_the_top_on_the_structures_mesh": -0.84, "parting_Co1–N6_Å": 1.96, "bonded": "Co to 3 Co and 2 Si; N to 1 Si (×2); N to 1 Co (×2)"}, "top": {"eV_against_the_top_on_the_structures_mesh": 0.0, "parting_Co1–N6_Å": 2.97, "bonded": "Co to 2 Co and 2 Si; N to 1 Si (×2); N to 1 Co (×2)"}, "after": {"eV_against_the_top_on_the_structures_mesh": -0.01, "parting_Co1–N6_Å": 3.05, "bonded": "Co to 2 Co and 2 Si; N to 1 Si (×2); N to 1 Co (×2); Co to a spectator's I"}}, "at_the_top": {"bonds_to_the_slab_Å": {"Co1–Co(s)": [2.27, 2.66], "Co1–Si(s)": [2.28, 2.32], "N6–Si(s)": [1.86], "N12–Co(s)": [1.97], "N21–Si(s)": [1.87], "N27–Co(s)": [1.98]}, "own_bonds_Å": {"C2–N6": 1.47, "N6–C7": 1.36, "C7–C8": 1.51, "C7–N12": 1.32, "N12–C13": 1.47, "C17–N21": 1.46, "N21–C22": 1.33, "C22–C23": 1.5, "Co1–N27": 2.09, "C22–N27": 1.37, "N27–C28": 1.48}, "bader_charge_e": -1.13, "bader_charges_e": {"Co1": 0.16, "C2": 0.32, "N6": -1.38, "C7": 1.0, "C8": 0.02, "N12": -1.1, "C13": 0.3, "C17": 0.3, "N21": -1.4, "C22": 0.98, "C23": 0.02, "N27": -1.09, "C28": 0.29}, "work_function_eV": {"the_layer_alone": 5.19, "with_it": 4.22}, "moment_of_the_cell_μB": 2.36, "wavenumbers_cm-1": "34 82 87 90 117 125 152 153 156 160 189 197 211 230 233 249 252 261 266 271 287 290 352 362 365 371 400 429 479 527 535 543 564 613 629 813 817 950 974 997 1001 1015 1024 1071 1078 1084 1091 1103 1105 1130 1130 1143 1154 1323 1338 1351 1353 1370 1379 1397 1400 1406 1408 1418 1420 1421 1431 1438 1439 1444 1449 1456 1469 1501 1520 2895 2907 2920 2927 2938 2940 2975 2978 2989 3015 3033 3043 3045 3046 3062 3076 3079 3081", "to_the_nearest_spectators_Å": ["H5–I(l) 2.78", "H14–I(l) 2.80", "H20–I(l) 2.89"]}}, "notes": ["Each method takes the free molecule at its own lowest spin, with 1 unpaired electron in rev-vdW-DF2, but 3 in r²SCAN+rVV10. On the surface they all began from rev-vdW-DF2's spin, so one that favours another may bind it too weakly, by up to several tenths of an eV.", "On the clean face, the reactants are still whole on both sides of the saddle, so it only changes how they're bound. ", "The two faces' tops are bound in unlike ways, so their difference includes a change of path."], "doubts": ["Some of these results are doubtful; see the notes after them."], "notes_on_the_results": {"doubts": ["Co(Me-amd)2* has a moment, but r²SCAN+rVV10 would make the whole slab a magnet. So that method ran without spin, and its energy includes rev-vdW-DF2's change with spin, of -0.04 eV.", "Co(Me-amd)2* on the clean face has a moment, but r²SCAN+rVV10 would make the whole slab a magnet. So that method ran without spin, and its energy includes rev-vdW-DF2's change with spin, of -0.06 eV.", "On a rigid slab the saddle has no imaginary mode, so its lowest one is left out of the rates.", "The top, with the layer, moves an atom of the slab by about 1.07 Å, so it doesn't simply lie on the face as that was cut.", "The top has a moment, but r²SCAN+rVV10 would make the whole slab a magnet. So that method ran without spin, and its energy includes rev-vdW-DF2's change with spin, of -0.16 eV.", "The clean face's top has a moment, but r²SCAN+rVV10 would make the whole slab a magnet. So that method ran without spin, and its energy includes rev-vdW-DF2's change with spin, of -0.05 eV."]}, "run_times": ["a search for a fragment's layers with the learned potential PET-MAD (144 atoms): 2,284 s on 16 vCPUs (AMD EPYC).", "anneals by molecular dynamics, and relaxations with a learned potential, and not DFT (134 atoms): 41 s on one shared H100.", "relaxations with a learned potential, and not DFT (134 atoms): 2 s on one shared H100.", "rev-vdW-DF2 relaxation of a slab in our DFT code, 5 runs (134 atoms): 81 to 449 s each on 16 vCPUs (AMD EPYC, Intel Xeon, Intel Xeon Platinum 8488C).", "rev-vdW-DF2 single point on a slab in our DFT code, with a search for lower electronic states, 5 runs (134 to 165 atoms): 53 to 4,213 s each on 16 vCPUs (AMD EPYC, AMD EPYC 9755, Intel Xeon).", "a search for a fragment's poses with the learned potential PET-MAD (159 atoms): 3,220 s on 16 vCPUs (AMD EPYC).", "a search for a step's saddles with the learned potential PET-MAD, 4 runs (159 to 165 atoms): 3,163 to 7,320 s each on 16 vCPUs (AMD EPYC, Intel Xeon).", "a search for a fragment's poses among spectators with the learned potential PET-MAD (165 atoms): 3,376 s on 16 vCPUs (Intel Xeon).", "rev-vdW-DF2 search for a saddle and its ends in our DFT code, with the learned potential PET-MAD choosing the steps, 3 runs (165 atoms): 12,640 to 30,970 s each on 16 vCPUs (AMD EPYC 9755, Intel Xeon, Intel Xeon 6975P-C).", "r²SCAN+rVV10 single point on a slab in our DFT code, with a search for lower electronic states, 2 runs (134 to 165 atoms): 453 to 480 s each on 16 vCPUs (AMD EPYC 9755, Intel Xeon).", "optB88-vdW single point on a slab in our DFT code, with a search for lower electronic states, 2 runs (134 to 165 atoms): 47 to 1,501 s each on 16 vCPUs (AMD EPYC, AMD EPYC 9755).", "RPBE single point on a slab in our DFT code, with a search for lower electronic states, 2 runs (134 to 165 atoms): 38 to 1,144 s each on 16 vCPUs (AMD EPYC, AMD EPYC 9755).", "rev-vdW-DF2 force constants of an adsorbate by finite differences in our DFT code, 6 runs (165 atoms): 1,784 to 4,890 s each on 16 vCPUs (AMD EPYC, AMD EPYC 9755)."]}